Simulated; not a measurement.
{"material": "amorphous Si₇₈Al₂₂ oxynitride with 64% N", "nominal_atomic_percent": {"Al": 9.05, "N": 37.68, "O": 21.2, "Si": 32.07}, "how_its_cells_were_made": "The learned potential PET-MAD-S 1.6 cooled 6 melts of about 99 atoms (starting temperature 3800 to 4400 K) at 85 to 97 K/ps, with its pressure corrected to DFT's, to 45% of their starting temperature, and then to 300 K in a few ps. VASP, in r²SCAN+rVV10 without spin, then relaxed each glass's atoms and volume at 0 K. Springs kept the hot anions from pairing. So fast a quench leaves more disorder than a real glass has, and the composition may really crystallise or unmix.", "cell": "Number 4 of 6. One cell's values scatter about the glass's.", "atoms_in_the_cell": {"Al": 9, "N": 37, "O": 22, "Si": 32}, "structure": {"method": "A learned potential's quench, last relaxed in r²SCAN+rVV10 by our DFT code.", "cubic_cell_side_angstrom": 10.603, "positions_angstrom": {"Al": [[7.91, 8.73, 6.58], [8.4, 5.03, 3.65], [5.67, 9.76, 6.61], [9.66, 7.52, 2.17], [3.07, 9.05, 8.24], [9.19, 3.74, 9.45], [2.09, 3.61, 6.49], [1.34, 4.63, 9.44], [2.93, 1.13, 7.17]], "N": [[4.03, 6.83, 1.18], [4.28, 10.51, 7.68], [6.53, 8.38, 5.19], [8.29, 9.84, 0.05], [2.08, 4.81, 5.1], [10.17, 0.58, 7.77], [0.88, 7.26, 4.95], [3.01, 7.45, 7.09], [7.42, 0.02, 6.58], [8.53, 7.18, 0.62], [6.84, 9.11, 2.21], [0.07, 8.83, 1.32], [5.62, 3.94, 1.26], [9.88, 8.47, 9.11], [4.46, 2.62, 9.48], [1.66, 0.79, 5.95], [0.3, 2.98, 6.58], [2.79, 4.62, 8.05], [7.63, 6.46, 8.79], [8.61, 4.2, 7.79], [7.19, 1.41, 1.24], [6.08, 8.22, 10.38], [0.8, 9.74, 3.87], [9.65, 4.88, 5.1], [6.67, 5.96, 3.62], [9.01, 8.28, 3.75], [8.12, 2.42, 6.08], [4.66, 6.75, 9.04], [7.26, 0.21, 3.91], [10.05, 5.47, 9.95], [3.46, 6.93, 4.13], [7.34, 3.58, 3.09], [9.66, 5.67, 2.44], [9.72, 8.79, 6.36], [8.36, 3.89, 0.47], [2.02, 6.4, 9.7], [3.69, 2.7, 6.69]], "O": [[4.89, 0.24, 2.14], [3.09, 0.85, 3.8], [1.99, 0.31, 1.58], [1.84, 6.2, 1.99], [5.76, 4.49, 7.91], [4.39, 4.34, 3.57], [2.66, 8.75, 2.37], [1.45, 9.4, 7.9], [4.88, 5.73, 5.71], [9.73, 0.8, 5.04], [6.0, 0.28, 9.77], [0.08, 0.37, 10.29], [3.44, 8.97, 9.96], [0.25, 2.98, 9.46], [6.04, 1.87, 7.71], [2.88, 4.34, 0.29], [3.51, 2.29, 1.5], [2.08, 1.35, 8.7], [7.28, 6.06, 6.29], [6.47, 8.52, 7.7], [8.13, 1.67, 9.13], [3.04, 9.26, 5.25]], "Si": [[4.22, 3.29, 0.47], [1.27, 9.59, 2.21], [5.06, 1.13, 8.79], [7.45, 9.0, 3.79], [10.35, 8.61, 4.76], [7.48, 0.68, 10.33], [8.11, 0.94, 5.18], [7.25, 5.18, 7.68], [9.15, 6.94, 9.55], [9.97, 9.53, 10.54], [3.39, 0.88, 2.22], [4.44, 7.81, 10.46], [3.05, 7.23, 2.54], [0.53, 1.33, 9.05], [0.58, 5.59, 4.85], [6.5, 0.24, 2.35], [10.48, 9.41, 7.76], [3.68, 5.33, 4.65], [3.13, 6.31, 8.35], [7.38, 8.52, 0.72], [6.23, 7.41, 8.91], [0.12, 1.3, 6.28], [6.21, 6.56, 5.13], [9.36, 3.68, 6.34], [7.19, 3.12, 1.45], [2.59, 7.7, 5.45], [7.6, 1.55, 7.5], [9.14, 5.35, 0.88], [2.66, 5.96, 0.58], [4.32, 3.62, 7.98], [5.9, 4.54, 2.93], [2.12, 10.49, 4.67]]}}, "density": {"method": "The volume that VASP's r²SCAN+rVV10 gave after the learned potential's quench.", "known_error": "It was 4% from the measured density (root mean square) in 45 oxide glasses and dense films.", "g_per_cm3": 2.8}, "thermal_conductivity": {"method": "Calculated by the harmonic theory of Allen and Feldman, in r²SCAN+rVV10 without spin, by our plane-wave PAW DFT code. That relaxed the cell's atoms again at its volume, to 0.003 eV/Å, and found its force constants by perturbation theory, at 500 eV and Γ. They were interpolated to 4×4×4 wavevectors, with the long-ranged forces of the Born charges. A mode's diffusivity sums its couplings to the others by the heat flux, and we gave that sum's delta function a Gaussian's standard deviation of 1.7 meV, which is four spacings of the lower half of the modes. The modes have Bose–Einstein statistics, and the structure is frozen at every temperature. Anharmonicity, the long free paths of sound waves, any electrons' heat and a film's interfaces are left out.", "known_error": "It usually reads low, and it failed its check on films. For about 55 bulk oxide glasses at room temperature, it gave a median 0.8 of the measured value, and 0.65 to 1.1 for eight in ten. About a quarter of those were measured as diffusivities, which we multiplied by our own heat capacities. For 19 oxide and nitride films the median was 0.8 too, but that range was 0.5 to 1.6, and it predicted the changes between one laboratory's films no better than assuming none. In–Zn and In–Ga–Zn oxides read 0.45 to 0.75, and no oxide of Hf or Zr could be checked. Other temperatures are nearly unchecked, and the cold values can be much lower still, as Si₃N₄'s was at 100 K.", "cautions": ["Some of these results are doubtful; see the notes after them."], "at_300_k_w_per_m_k": 1.19, "along_x_y_and_z_at_300_k_w_per_m_k": [1.2, 1.16, 1.19], "by_temperature_w_per_m_k": {"100 K": 0.467, "150 K": 0.727, "200 K": 0.925, "250 K": 1.07, "300 K": 1.19, "400 K": 1.34, "500 K": 1.43, "600 K": 1.49}, "notes_on_the_results": {"cautions": ["In this cell, halving or doubling the Gaussian changes the value at 100 K by 10%."]}}, "dielectric_response": {"method": "Perturbation theory in r²SCAN+rVV10 by our DFT code, on a shifted 2×2×2 mesh, with the ions' part from the harmonic modes at Γ. One soft mode can dominate that part in a cell.", "known_error": "These weren't themselves checked against measurements. In 356 oxide cells both constants were a median 2% above those of a method in VASP, whose static constant erred by about 25% against measured oxides. That one was 1.6 to 1.8 times too high for five of nine films with much La or Zr, and only 0.4 to 0.6 of the four highest measured constants, those of Nb₂O₅, SrTa₂O₆, LaLuO₃ and a bismuth borate.", "electronic_dielectric_constant": 3.4, "static_dielectric_constant": 7.57, "mean_born_charges_e": {"Al": 2.72, "N": -2.3, "O": -1.91, "Si": 3.2}}, "run_times": ["r²SCAN+rVV10 relaxation, perturbation theory with a field and Allen–Feldman sums in our DFT code (100 atoms): 372 s on 16 vCPUs (AMD EPYC)."]}